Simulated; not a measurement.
{"formula": "Pd9PtBi2", "space_group": "P4/mmm", "property": "Bader charges", "method": {"name": "r²SCAN, with Bader's analysis of the density", "program": "our DFT code", "known_error": "In our tests on over 100 crystals, our DFT code's and VASP's mean charges of an element differed by 0.01 e in the median, and by about 0.3 e at most, in perchlorates, where our DFT code's match a calculation with all the electrons."}, "notes": ["Sites are numbered by element in the order of the structure's list, and are given only where an element's atoms differ by 0.05 e or more.", "A Bader charge is not an oxidation state: in a salt it's usually smaller, and in an alloy it also counts how the atoms share the space.", "Our own script averages the atoms' charges, and gives any maximum of the density on a bond between two like atoms of a non-metal or metalloid to those atoms.", "Electrons between the atoms, as in an electride, count as an atom's unless the density has a maximum there.", "The values leave out spin–orbit coupling."], "values": {"mean_charges_e": {"Pd": -0.12, "Pt": -0.28, "Bi": 0.7}, "charges_of_unlike_sites_e": {"Pd1": 0.05, "Pd2": -0.19, "Pd3": -0.22, "Pd4": -0.09}, "mean_basin_volumes_Å3": {"Pd": 15.9, "Pt": 17.7, "Bi": 18.3}}, "structure": {"cell": {"a": 4.043, "c": 12.069}, "sites": [["Pd", "1a", 0, 0, 0], ["Pd", "2e", 0, 0.5, 0.5], ["Pd", "2g", 0, 0, 0.3328], ["Pd", "4i", 0, 0.5, 0.1587], ["Pt", "1c", 0.5, 0.5, 0], ["Bi", "2h", 0.5, 0.5, 0.322]], "relaxed_in": "r²SCAN", "starting_structure": "a calculated one from the Alexandria database"}, "ground_state": {"method": "r²SCAN", "program": "our DFT code", "energy_above_hull_meV_per_atom": 22, "magnetic_order": "none"}, "run_times": {"this_property": ["Our DFT code, r²SCAN single point with Bader charges (12 atoms, 432 k-points): 39 s on 4 vCPUs (AMD EPYC)."]}}